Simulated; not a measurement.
{"formula": "C15H15N3O3S", "space_group": "P-1", "property": "spin–orbit splittings at the band edges", "method": {"name": "r²SCAN with spin–orbit coupling", "program": "dft", "known_error": "In our tests on 11 semiconductors with no atom heavier than tellurium, r²SCAN's split-off energies were typically 5% under the measured ones (in Carrier and Wei, arXiv:cond-mat/0403409), while its gaps are usually too narrow, and its spin splittings have had only one test against measurement (Sakano et al., arXiv:1205.3005)."}, "notes": ["The bands, and so the gap, were made self-consistent with spin–orbit coupling, with no atom moved.", "The crystal has an inversion, which with time reversal keeps every level twofold, so no band's spins are split.", "Coordinates of k are in the reciprocal axes of the conventional cell.", "The remaining notes are on the crystal's structure and ground state.", "In a crystal of molecules, the gap in r²SCAN+rVV10 was typically 35 to 45% narrower than by G₀W₀ in our tests."], "structure": {"cell": {"a": 8.477, "b": 8.91, "c": 10.444, "alpha": 74.4, "beta": 83.21, "gamma": 69.2}, "sites": [["C", "2i", 0.0226, 0.3062, 0.4653], ["C", "2i", 0.0206, 0.0917, 0.7901], ["C", "2i", 0.0524, 0.3414, 0.8269], ["C", "2i", 0.091, 0.1393, 0.3066], ["C", "2i", 0.0743, 0.8614, 0.6867], ["C", "2i", 0.1068, 0.1685, 0.8562], ["C", "2i", 0.1396, 0.2197, 0.383], ["C", "2i", 0.1299, 0.4205, 0.8835], ["C", "2i", 0.1442, 0.686, 0.5308], ["C", "2i", 0.1926, 0.7717, 0.6039], ["C", "2i", 0.2379, 0.0755, 0.9447], ["C", "2i", 0.2586, 0.3277, 0.9731], ["C", "2i", 0.3117, 0.1558, 0.0038], ["C", "2i", 0.4631, 0.7653, 0.4171], ["C", "2i", 0.4894, 0.4404, 0.2038], ["H", "2i", 0.0499, 0.5873, 0.2412], ["H", "2i", 0.0609, 0.3672, 0.5267], ["H", "2i", 0.089, 0.5545, 0.8591], ["H", "2i", 0.1793, 0.0777, 0.2385], ["H", "2i", 0.2695, 0.2151, 0.3769], ["H", "2i", 0.2448, 0.9054, 0.7814], ["H", "2i", 0.2357, 0.616, 0.4682], ["H", "2i", 0.2792, 0.9411, 0.9704], ["H", "2i", 0.2945, 0.6633, 0.1878], ["H", "2i", 0.3167, 0.3894, 0.0194], ["H", "2i", 0.3892, 0.6149, 0.0376], ["H", "2i", 0.4106, 0.084, 0.075], ["H", "2i", 0.3652, 0.8654, 0.3563], ["H", "2i", 0.4181, 0.2098, 0.5982], ["H", "2i", 0.4781, 0.6462, 0.3987], ["O", "2i", 0.1285, 0.84, 0.2412], ["O", "2i", 0.4031, 0.6574, 0.8558], ["O", "2i", 0.4146, 0.9139, 0.612], ["N", "2i", 0.1201, 0.9456, 0.7626], ["N", "2i", 0.3837, 0.5857, 0.1393], ["N", "2i", 0.4702, 0.4068, 0.3415], ["S", "2i", 0.4068, 0.7651, 0.5851]], "relaxed_in": "r²SCAN+rVV10", "starting_structure": "a measured one from the Crystallography Open Database"}, "values": {"r²SCAN_gap_without_the_coupling_eV": 3.4, "r²SCAN_gap_with_the_coupling_eV": 3.4, "valence_top_at": "zone-boundary point k = (0.5, 0.5, 0)", "conduction_bottom_at": "zone-boundary point k = (0, 0.5, 0.5)", "valence_spin_splitting_meV": 0, "valence_spin_splitting_coefficient_α_eV_Å": 0, "conduction_spin_splitting_meV": 0, "conduction_spin_splitting_coefficient_α_eV_Å": 0}, "ground_state": {"method": "r²SCAN+rVV10", "program": "dft", "energy_above_hull_meV_per_atom": 220, "magnetic_order": "none"}, "notes_on_the_results": {"notes": ["Without the coupling, neither edge is a threefold level that lies clear of the other bands, so no split-off energy is given.", "The remaining notes are on the crystal's structure and ground state.", "Its volume ends 6% smaller than in the measured structure from which it began. The calculation leaves out thermal and zero-point expansion."]}, "run_times": {"this_property": ["r²SCAN single point, 2 runs (74 atoms): 8 s (18 k-points) and 37 s (64 k-points) on 16 vCPUs.", "r²SCAN single point with band energies, 3 runs (74 atoms, 18 k-points): from 34 s (bands at 15 k-points) to 79 s (bands at 64 k-points) on 16 vCPUs (Intel Xeon), summing to 2.6 min.", "r²SCAN+SOC single point with band energies (74 atoms, 18 k-points, with a search for the band edges over many further k-points): 34 s on 16 vCPUs (Intel Xeon).", "Together these used 63 vCPU-minutes."]}}